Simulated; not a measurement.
{"formula": "AcCl3", "space_group": "P6_3/m", "property": "point defect", "of": {"defect": "interstitial H"}, "method": {"name": "HSE06 supercell at one k-point, with the atoms held where r²SCAN+rVV10 left them after a search in PBEsol, and corrected for its size", "program": "VASP 6.6.1, with our DFT code for the band gap and the permittivities, and pydefect 0.10.1 for the correction", "known_error": "Hydrogen's levels were 0.09 eV from measured ones on average in eight semiconductors, though in wide gaps it came out deep where a shallow state is also seen."}, "notes": ["Charges from +1 to −1 were calculated, in a supercell of 48 atoms whose images lie 11.9 Å apart. There, at one mean-value k-point, away from Γ, VASP relaxed nine defect structures with PBEsol, and then, with r²SCAN+rVV10, the best at each charge that the defect held. A relaxation stops, often at its first step in the second functional, once it is predicted to gain under 4 meV more in the first or 8 meV in the second, and that gain is counted. One that runs out of steps may have up to 50 meV left. The size correction (after Kumagai and Oba) uses a static permittivity of 7.0 to 9.3 by axis.", "Only the nearest neighbours are listed, so longer bonds may be left out.", "The remaining notes are on the crystal's structure and ground state.", "The gap of a halide in r²SCAN+rVV10 is typically 25 to 35% too narrow, by our tests."], "caution": "Some of these results are doubtful; see the notes after them.", "values": {"host_band_gap_eV": 6.37, "stable_charges": [1, -1], "transition_levels": [{"charges": "+1/-1", "above_valence_band_eV": 3.95, "below_conduction_band_eV": 2.43}]}, "structure": {"cell": {"a": 7.615, "c": 4.553}, "sites": [["Ac", "2c", "1/3", "2/3", 0.25], ["Cl", "6h", 0.3861, 0.0867, 0.25]], "relaxed_in": "r²SCAN+rVV10", "starting_structure": "a measured one from the Crystallography Open Database"}, "ground_state": {"method": "r²SCAN+rVV10", "program": "our DFT code", "energy_above_hull_meV_per_atom": 0, "magnetic_order": "none"}, "notes_on_the_results": {"notes": ["VASP then ran HSE06 on four of the defect's structures and on the perfect cell, with the atoms held. Those are the states that were stable in r²SCAN or might become so, and the hybrid hasn't tested any other charge. The valence-band top is the perfect cell's highest level, moved by r²SCAN's step from its k-point to the true top, and the gap of 6.4 eV is HSE06's by our DFT code. These values leave out spin–orbit coupling, which narrows the ground state's gap by 0.05 eV.", "As the Fermi level rises through the gap, the defect's charge goes from +1 to −1. (+1/−1) lies 3.95 eV above the valence-band top and 2.43 eV below the conduction-band bottom. It takes more than one electron at once (negative U), and there the charge 0 lies 0.24 eV higher.", "Counting from the valence-band top, the study from r²SCAN+rVV10's energies, in the same gap, has (+1/−1) at 3.91 eV.", "At a charge of +1, it has 2 Cl at 1.57 to 1.60 Å. At a charge of −1, it has 3 Ac at 2.40 to 2.59 Å and 4 Cl at 2.41 to 2.82 Å, and one Cl atom has moved 0.8 Å away from it.", "In r²SCAN+rVV10 the lowest state at a charge of −1 came from the proton's own structure, and lies 0.36 eV below the best from the other starting structures.", "HSE06 often makes so wide a gap too narrow, by a few tenths of an eV or, in the widest, by over 2 eV, so levels may lie further from one edge or both than is given, and one just inside the true gap may be missed.", "The remaining notes are on the crystal's structure and ground state.", "Learned potentials relaxed some other structures of this formula and put them higher, and DFT didn't calculate them, so one may still be lower."]}, "run_times": {"this_property": ["Our DFT code, r²SCAN single point, 2 runs (8 atoms): 4 s (45 k-points) and 9 s (200 k-points) on 4 vCPUs (AMD EPYC).", "Our DFT code, r²SCAN single point with band energies, 3 runs (8 atoms): from 4 s (45 k-points, bands at 11 k-points) to 10 s (112 k-points, bands at 4 k-points) on 4 vCPUs (AMD EPYC), summing to 23 s.", "Our DFT code, HSE06 single point with band energies (8 atoms, 36 k-points, bands at 1 k-point): 40 s on 16 vCPUs (AMD EPYC).", "Our DFT code, r²SCAN DFPT Γ-point phonons, permittivity and Born charges with their ground state (8 atoms, 45 k-points, 96-point k-mesh for the field's response in a reduced basis, 640-point k-mesh for the sum of the electric susceptibility): 2.0 min on 16 vCPUs (AMD EPYC).", "pydefect, finite-size charge corrections, 13 runs: 2 s each on 4 vCPUs (Intel Xeon), summing to 26 s.", "Its runs, timed or not, include those on the perfect crystal, and the semilocal search for the defect's structures."]}}